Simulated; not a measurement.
{"formula": "Mg2HgTe3", "space_group": "Cc", "property": "Bader charges", "method": {"name": "r²SCAN+rVV10, with Bader's analysis of the density", "program": "our DFT code", "known_error": "In our tests on over 100 crystals, our DFT code's and VASP's mean charges of an element differed by 0.01 e in the median, and by about 0.3 e at most, in perchlorates, where our DFT code's match a calculation with all the electrons."}, "notes": ["Sites are numbered by element in the order of the structure's list, and are given only where an element's atoms differ by 0.05 e or more.", "A Bader charge is not an oxidation state: in a salt it's usually smaller, and in an alloy it also counts how the atoms share the space.", "Our own script averages the atoms' charges, and gives any maximum of the density on a bond between two like atoms of a non-metal or metalloid to those atoms.", "The values leave out spin–orbit coupling.", "The remaining notes are on the crystal's structure and ground state.", "The gap in r²SCAN+rVV10 is typically 20 to 30% too narrow, by our tests.", "With spin–orbit coupling a gap in r²SCAN+rVV10 is usually too narrow, so it needn't be nearer the real one than the gap without."], "values": {"mean_charges_e": {"Mg": 1.6, "Hg": 0.2, "Te": -1.13}, "charges_of_unlike_sites_e": {"Te1": -0.9, "Te2": -1.25, "Te3": -1.25}, "mean_basin_volumes_Å3": {"Mg": 7.6, "Hg": 29.7, "Te": 52.6}}, "structure": {"cell": {"a": 7.917, "b": 13.709, "c": 7.937, "beta": 109.59}, "sites": [["Mg", "4a", 0, 0.0826, 0], ["Mg", "4a", 0.0043, 0.2497, 0.5007], ["Hg", "4a", 0.0025, 0.4157, 0.9993], ["Te", "4a", 0.3738, 0.0853, 0.1207], ["Te", "4a", 0.377, 0.2531, 0.6287], ["Te", "4a", 0.3831, 0.416, 0.1281]], "relaxed_in": "r²SCAN+rVV10", "starting_structure": "a calculated one from the Alexandria database"}, "ground_state": {"method": "r²SCAN+rVV10", "program": "our DFT code", "energy_above_hull_meV_per_atom": 12, "magnetic_order": "none"}, "run_times": {"this_property": ["Our DFT code, r²SCAN+rVV10 single point with Bader charges (12 atoms, 96 k-points): 29 s on 16 vCPUs (AMD EPYC)."]}}